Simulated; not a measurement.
{"material": "amorphous Nb₄₅Hf₄₄Ta₁₁ oxide", "nominal_atomic_percent": {"Hf": 13.41, "Nb": 13.72, "O": 69.51, "Ta": 3.35}, "how_its_cells_were_made": "The learned potential PET-MAD-S 1.6 cooled 6 melts of about 100 atoms (starting temperature 3900 to 4500 K) at 86 to 98 K/ps, with its pressure corrected to DFT's, to 45% of their starting temperature, and then to 300 K in a few ps. VASP, in r²SCAN+rVV10 without spin, then relaxed each glass's atoms and volume at 0 K. Springs kept the hot anions from pairing. So fast a quench leaves more disorder than a real glass has, and the composition may really crystallise or unmix.", "cell": "Number 4 of 6. One cell's values scatter about the glass's.", "atoms_in_the_cell": {"Hf": 14, "Nb": 13, "O": 68, "Ta": 3}, "structure": {"method": "A learned potential's quench, last relaxed in r²SCAN+rVV10 by our DFT code.", "cubic_cell_side_angstrom": 10.753, "positions_angstrom": {"Hf": [[1.69, 4.56, 2.56], [0.28, 7.7, 5.98], [3.8, 7.31, 4.42], [5.49, 1.77, 6.38], [4.86, 4.61, 2.26], [8.93, 0.28, 4.97], [9.52, 8.2, 3.09], [6.06, 10.33, 3.57], [9.8, 2.23, 10.49], [6.61, 7.35, 2.41], [10.17, 5.44, 8.06], [6.84, 10.19, 0.17], [5.88, 4.91, 7.72], [7.72, 7.98, 6.07]], "Nb": [[2.66, 6.43, 7.82], [10.21, 8.54, 10.11], [0.5, 10.64, 7.67], [1.96, 8.79, 1.66], [0.64, 0.99, 2.98], [5.01, 2.21, 10.02], [7.33, 2.24, 1.95], [7.06, 4.98, 4.73], [5.13, 9.12, 7.63], [9.01, 5.26, 0.51], [3.09, 2.14, 4.5], [4.82, 7.42, 10.31], [8.52, 2.77, 7.37]], "O": [[10.27, 1.95, 4.24], [9.76, 6.69, 9.87], [3.14, 5.74, 3.24], [3.17, 6.08, 9.82], [1.73, 2.54, 2.64], [7.66, 1.23, 3.49], [0.84, 7.1, 7.98], [9.22, 7.02, 6.96], [5.78, 3.0, 0.87], [4.89, 0.9, 4.58], [0.93, 5.13, 0.79], [3.83, 3.56, 9.4], [7.16, 9.95, 5.21], [8.63, 4.08, 5.13], [4.02, 5.34, 7.12], [5.9, 2.87, 8.15], [1.77, 3.61, 4.85], [5.77, 6.41, 9.06], [3.58, 2.39, 6.25], [8.91, 3.39, 1.37], [8.21, 1.15, 0.67], [1.47, 4.83, 8.46], [7.88, 6.96, 4.18], [0.13, 1.06, 1.12], [4.88, 0.16, 7.35], [8.05, 4.55, 7.83], [8.72, 9.37, 10.65], [10.64, 0.72, 9.46], [5.3, 6.21, 1.12], [6.32, 8.27, 0.65], [10.17, 9.2, 8.35], [7.64, 9.17, 2.66], [5.52, 6.01, 3.76], [8.5, 1.96, 8.96], [9.89, 4.17, 9.78], [2.5, 8.46, 3.38], [5.25, 9.26, 9.67], [9.94, 0.83, 6.66], [1.23, 9.43, 10.37], [1.32, 2.62, 10.33], [2.11, 0.43, 8.52], [6.96, 8.82, 7.73], [6.21, 0.84, 9.66], [10.29, 3.38, 7.09], [2.16, 10.65, 1.64], [2.42, 7.11, 5.93], [6.85, 4.02, 2.95], [4.22, 3.13, 3.45], [7.45, 5.1, 10.62], [0.09, 8.22, 1.44], [2.03, 0.56, 4.25], [3.24, 4.16, 1.14], [3.32, 8.06, 0.71], [6.68, 6.16, 6.29], [3.59, 1.13, 10.56], [7.57, 1.63, 6.14], [5.99, 0.48, 1.71], [10.58, 4.7, 3.36], [4.94, 8.25, 5.96], [0.17, 7.3, 4.05], [1.17, 9.52, 6.38], [5.99, 3.82, 5.74], [8.6, 6.72, 1.77], [0.19, 5.52, 6.05], [9.4, 8.98, 5.31], [3.65, 8.0, 8.39], [10.13, 10.27, 3.33], [5.15, 8.56, 3.3]], "Ta": [[2.22, 4.39, 10.21], [10.66, 3.96, 5.05], [1.69, 0.66, 10.45]]}}, "density": {"method": "The volume that VASP's r²SCAN+rVV10 gave after the learned potential's quench.", "known_error": "It was 4% from the measured density (root mean square) in 45 oxide glasses and dense films.", "g_per_cm3": 7.13}, "thermal_conductivity": {"method": "Calculated by the harmonic theory of Allen and Feldman, in r²SCAN+rVV10 without spin, by our plane-wave PAW DFT code. That relaxed the cell's atoms again at its volume, to 0.003 eV/Å, and found its force constants by perturbation theory, at 500 eV and Γ. They were interpolated to 4×4×4 wavevectors, with the long-ranged forces of the Born charges. A mode's diffusivity sums its couplings to the others by the heat flux, and we gave that sum's delta function a Gaussian's standard deviation of 1.1 meV, which is four spacings of the lower half of the modes. The modes have Bose–Einstein statistics, and the structure is frozen at every temperature. Anharmonicity, the long free paths of sound waves, any electrons' heat and a film's interfaces are left out.", "known_error": "It usually reads low, and it failed its check on films. For about 55 bulk oxide glasses at room temperature, it gave a median 0.8 of the measured value, and 0.65 to 1.1 for eight in ten. About a quarter of those were measured as diffusivities, which we multiplied by our own heat capacities. For 19 oxide and nitride films the median was 0.8 too, but that range was 0.5 to 1.6, and it predicted the changes between one laboratory's films no better than assuming none. In–Zn and In–Ga–Zn oxides read 0.45 to 0.75, and no oxide of Hf or Zr could be checked. Other temperatures are nearly unchecked, and the cold values can be much lower still, as Si₃N₄'s was at 100 K.", "at_300_k_w_per_m_k": 0.789, "along_x_y_and_z_at_300_k_w_per_m_k": [0.761, 0.836, 0.77], "by_temperature_w_per_m_k": {"100 K": 0.38, "150 K": 0.529, "200 K": 0.642, "250 K": 0.727, "300 K": 0.789, "400 K": 0.869, "500 K": 0.915, "600 K": 0.944}}, "dielectric_response": {"method": "Perturbation theory in r²SCAN+rVV10 by our DFT code, on a shifted 2×2×2 mesh, with the ions' part from the harmonic modes at Γ. One soft mode can dominate that part in a cell.", "known_error": "These weren't themselves checked against measurements. In 356 oxide cells both constants were a median 2% above those of a method in VASP, whose static constant erred by about 25% against measured oxides. That one was 1.6 to 1.8 times too high for five of nine films with much La or Zr, and only 0.4 to 0.6 of the four highest measured constants, those of Nb₂O₅, SrTa₂O₆, LaLuO₃ and a bismuth borate.", "electronic_dielectric_constant": 4.65, "static_dielectric_constant": 21.3, "mean_born_charges_e": {"Hf": 5.35, "Nb": 5.85, "O": -2.51, "Ta": 6.53}}, "run_times": ["r²SCAN+rVV10 relaxation, perturbation theory with a field and Allen–Feldman sums in our DFT code (98 atoms): 688 s on 16 vCPUs (AMD EPYC)."]}